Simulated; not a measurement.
{"formula": "Ba2CoWO6", "space_group": "Fm-3m", "property": "relaxed structure and ground state", "method": {"name": "PBE+D3", "program": "dft", "in_general": "The crystal is relaxed with density functional theory in a plane-wave PAW code, using PBE+D3, with spin. That is PBE, a GGA functional, with the D3(BJ) correction for dispersion forces. DFT starts from a learned potential's guess (PET-MAD or PET-OMat) where that lies near the starting structure, and from the starting structure too where the guess goes far. A few collinear magnetic orders are tried wherever a moment survives, and the relaxation keeps the starting symmetry unless such an order lowers it. All this is at 0 K, for perfectly ordered crystals, without zero-point energy, spin–orbit coupling or a Hubbard U.", "caveats": ["The ground state's runs didn't search the filling of the open d or f shell, so a state of lower energy, perhaps with a gap, may have been missed."]}, "structure": {"cell": {"a": 8.095}, "sites": [["Ba", "8c", 0.25, 0.25, 0.25], ["Co", "4a", 0, 0, 0], ["W", "4b", 0.5, 0.5, 0.5], ["O", "24e", 0.2603, 0, 0]], "relaxed_in": "PBE+D3", "starting_structure": "a measured one from the Crystallography Open Database", "before_relaxation": {"space_group": "Fm-3m", "cell": {"a": 8.108}, "sites": [["Ba", "8c", 0.25, 0.25, 0.25], ["Co", "4a", 0, 0, 0], ["W", "4b", 0.5, 0.5, 0.5], ["O", "24e", 0.2625, 0, 0]]}}, "values": {"volume_Å3_per_atom": 13.26, "density_g_per_cm3": 7.68, "formation_energy_eV_per_atom": -2.372, "band_gap_eV": 0.0, "magnetic_order": "antiferromagnetic", "net_spin_moment_μB_per_formula_unit": 0.0, "largest_atomic_spin_moment_μB": 2.5}, "measured": ["Measured at an unlisted temperature: a = 8.108 Å (Martínez-Lope et al., European Journal of Inorganic Chemistry, page 2463, 2002; COD 4031514). The relaxed volume is 0.5% smaller. In the measured cell, the relaxed fractional coordinates put every atom within 0.02 Å of its measured place."], "notes_on_the_results": {"notes": ["Relaxed Ba₂CoWO₆: space group Fm-3m, 10 atoms in the primitive cell, 13.26 Å³ per atom, 7.68 g/cm³", "Neighbours: Ba has 12 O at 2.86 Å [BaO₁₂ cuboctahedron]. Co has 6 O at 2.11 Å [CoO₆ octahedron]. W has 6 O at 1.94 Å [WO₆ octahedron]. O has 1 W at 1.94 Å, 1 Co at 2.11 Å (W–O–Co 180°) and 4 Ba at 2.86 Å. The shortest Ba–Co distance is 3.51 Å and Ba–W 3.51 Å.", "Formation energy: −2.372 eV per atom, from bcc Ba (space group Im-3m), ferromagnetic hcp Co (space group P6_3/mmc), bcc W (space group Im-3m) and O₂ molecules.", "Magnetism: antiferromagnetic, with no net moment. Spins are opposed in half of the Co–Co pairs at 5.72 Å and in all at 8.10 Å. The spins form alternating (111) layers, 4.7 Å apart. The moments within atomic spheres, whose radii are about 0.4 of each atom's shortest bond and so grow with it, are Co ±2.50, O ±0.05 μB.", "This is the lowest state found from eight collinear starts. On the structure to which parallel spins first relaxed, rougher runs with fewer k-points give the states these energies in meV per Co, by the share of Co–Co pairs that are opposed: this order (half at 5.72 Å), −22; parallel, 0; 2/3 at 5.72 Å, +67; no moments, +727. With each relaxed and with the full k-points, this state lies 10.2 meV per Co below parallel spins.", "Parallel spins gain 15.7 meV per Co on leaving the crystal's symmetry, under which the electrons share a degenerate level's orbitals equally. That comes from filling some of those orbitals rather than others, together with the distortion, and mostly from the filling if the atoms hardly move. The comparison of the orders allows for it.", "This order strains the crystal by up to 0.3%, which is averaged out in the structure above.", "Band gap (PBE+D3): none, or under 0.05 eV, as the valence and conduction bands touch or nearly do. They are at most 0.04 eV apart, and the search goes no further. The density of states at the Fermi level, averaged over about 0.1 eV, is 0.15 per eV per atom."]}, "run_times": {"this_calculation": ["PBE+D3 single point, 12 runs: from 2 s (10 atoms, 5×5×5 k-mesh, spin-polarised, light settings) to 98 s (20 atoms, 64 k-points, spin-polarised, light settings) on 4 vCPUs, summing to 3.4 min.", "PBE+D3 single point, 2 runs (20 atoms, 392 k-points, spin-polarised): 23 to 86 s each on 16 vCPUs (AMD EPYC).", "PBE+D3 relaxation (10 atoms, 7×7×7 k-mesh, spin-polarised, 5 steps): 45 s on 4 vCPUs (AMD EPYC).", "PBE+D3 relaxation, 3 runs (spin-polarised): from 15 s (10 atoms, 9×9×9 k-mesh, 2 steps) to 7.0 min (20 atoms, 196 k-points, 6 steps) on 16 vCPUs, summing to 7.7 min.", "PBE+D3 relaxation, with its SCF unconverged (20 atoms, 196 k-points, spin-polarised): 97 s on 16 vCPUs (Intel Xeon).", "PBE+D3 single point with band energies, 3 runs (20 atoms, 392 k-points, spin-polarised): from 18 s (bands at 16 k-points) to 64 s (bands at 98 k-points) on 16 vCPUs, summing to 2.0 min.", "s-dftd3, D3 dispersion energies at several volumes (10 atoms): 1 s on 4 vCPUs (AMD EPYC).", "Together these used 3.8 vCPU-hours."]}}